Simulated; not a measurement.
{"material": "amorphous Sb₃₃Te₄₂Se₂₅", "family": "infrared chalcogenide glasses", "design": {"base": "Te", "second": "Sb", "second_percent": 33, "third": "Se", "third_percent": 25, "fourth": null, "fourth_percent": 0}, "nominal_atomic_percent": {"Sb": 33.0, "Se": 25.0, "Te": 42.0}, "method": "One cell of this glass, which learned potentials quenched from the melt and DFT then relaxed. One cell's values scatter about the glass's. The melts were cooled under a load, which was chosen to bring six trial glasses near their measured densities. So fast a quench leaves more disorder than a real glass has, and the composition may really crystallise or unmix. The cells were relaxed in r²SCAN+rVV10 at one k-point, without spin, first by VASP and then more tightly by our DFT code, which moved this cell's atoms by up to 0.51 Å. The density, the neighbours, the spectrum and HSE06's levels are our DFT code's, of the cells as it left them. The moduli, the formation energy and any dielectric constant are VASP's, of the cells as VASP had left them. A cell counts as relaxed if no force is over 0.15 eV/Å. A learned potential proposes how the ions follow a strain or a field, and directions in which it slides are pinned. That can leave one cell's modulus a fifth too high. The moduli are Voigt's averages, an upper bound. Neighbours are counted within 0.4 Å of the sum of their covalent radii but not across four-membered rings, and their means are over the atoms. The mean bond length averages each kind of bond's median. The formation energy is from the elements' crystals and molecules, whose runs had their own cutoff and k-meshes, with no correction. The electrons' responses are plain r²SCAN's. The spectrum is our DFT code's, of independent electrons on a 2×2×2 mesh, with the empty bands raised by HSE06's shift. Tauc's line is fitted where α is 100,000 to 400,000 per cm. The index is at 1550 nm, from that spectrum alone. The index leaves out the defects' absorption, below the Tauc gap or under 0.25 eV in r²SCAN. From that cut up to the foot of the range of Tauc's fit, or to 0.2 eV above the cut if that is higher, ε₂ is capped by a curve of Tauc's form, (1 − cut/E)², which is scaled to meet the spectrum there, so that ε₂ falls to zero with no step. That shape is a choice. The cut, and the share of ε₂ that the cap keeps, are the whole glass's. A nearly gapless cell's index can be a fifth from the others'. In plain r²SCAN this cell's gap is 0.27 eV at Γ, but 0.12 eV on the spectrum's mesh, so a gap at Γ overstates its band gap.", "check_against_measurements": {"summary": "Against measurements on chalcogenide films and glasses, this method's mean error, and its root-mean-square error in a change, were: density 3% low and 4% (32 cases, and 1 with no value); Young's modulus 14% low and 20% (32 cases); index 7% high and 11% (18 cases); dielectric constant κ 4% high and 24% (8 cases, and 2 with no value); Tauc gap 22% low and 29% (27 cases). Over amorphous materials of all sorts, they were 1% high and 2% for 50 bond lengths, and 1% high and 13% for 53 coordination numbers. Between like materials the Tauc gap did no better than predicting no change. There were too few cases to judge dielectric constant κ. No formation energy or thermal conductivity was compared. The check didn't have the cap on the spectrum, or our DFT code's relaxation, spectra and levels, so the errors with those are untested.", "properties": {"density": {"bar": "met", "least_change_taken_as_resolved": "10%"}, "Young's modulus": {"bar": "missed, with an error in a change of 20%, against a bar of 13% and 44% for predicting no change", "least_change_taken_as_resolved": "22%"}, "refractive index": {"bar": "missed, with an error in a change of 11%, against a bar of 3.5% and 22% for predicting no change", "least_change_taken_as_resolved": "13%"}, "mean bond length": {"bar": "missed, with an error in a change of 2.7% among films, against a bar of 2% and 22% for predicting no change", "least_change_taken_as_resolved": "4%"}, "mean coordination number": {"bar": "missed, with an error in a change of 13% (15% among films), against a bar of 10% and 69% for predicting no change", "least_change_taken_as_resolved": "17%"}}, "failed": {"Tauc gap, between like materials": "an error in a change of 29%, against a bar of 9% and 24% for predicting no change"}}, "atoms_in_the_cell": {"Sb": 32, "Se": 24, "Te": 41}, "density_g_per_cm3": 5.589, "youngs_modulus_gpa": null, "mean_coordination": 2.577, "mean_bond_length_angstrom": 2.78, "formation_energy_ev_per_atom": -0.061, "refractive_index": 4.215, "tauc_gap_ev": 0.82, "bulk_modulus_gpa": null, "shear_modulus_gpa": null, "hse06_gap_between_levels_at_gamma_ev": 0.417, "failures": ["It gave no response to a field. As VASP had left it, its gap in r²SCAN is under 0.25 eV, which is too narrow for a finite field."], "structure_from_the_learned_potential": {"cubic_cell_side_angstrom": 14.684, "positions_angstrom": {"Sb": [[6.147, 5.982, 5.123], [3.079, 14.178, 4.13], [3.997, 3.069, 0.291], [3.342, 7.41, 10.7], [13.991, 0.142, 11.788], [6.274, 4.922, 9.325], [11.308, 5.195, 3.615], [5.922, 12.036, 1.02], [0.301, 3.725, 9.799], [14.537, 4.48, 1.006], [3.439, 13.893, 13.354], [2.369, 7.293, 3.754], [7.533, 8.61, 9.07], [11.935, 14.654, 2.842], [3.134, 13.672, 8.095], [14.356, 6.665, 12.133], [7.587, 14.181, 12.292], [6.375, 13.296, 5.952], [0.801, 10.624, 4.878], [9.316, 6.967, 0.717], [4.585, 2.15, 6.61], [0.79, 14.396, 1.135], [7.445, 3.518, 13.086], [1.389, 10.58, 12.516], [9.164, 11.862, 7.927], [2.619, 5.536, 7.298], [14.534, 9.448, 8.737], [5.508, 7.381, 1.17], [5.767, 10.839, 11.728], [13.451, 8.736, 2.188], [11.648, 0.124, 8.652], [9.423, 11.424, 3.708]], "Se": [[0.095, 1.075, 9.513], [1.417, 13.157, 11.513], [8.069, 11.653, 12.756], [5.488, 0.25, 8.225], [13.226, 0.945, 0.723], [6.857, 11.418, 4.033], [4.443, 10.597, 14.038], [1.118, 6.656, 9.523], [6.702, 8.166, 11.496], [11.143, 4.181, 1.246], [2.055, 0.773, 6.53], [3.962, 12.137, 6.074], [7.579, 8.901, 0.75], [0.218, 4.115, 12.515], [3.611, 12.381, 2.141], [4.922, 13.5, 11.265], [1.732, 8.354, 6.061], [10.491, 7.644, 2.953], [5.576, 0.547, 4.296], [1.943, 7.716, 13.003], [12.326, 13.205, 10.605], [13.385, 6.596, 14.633], [13.039, 9.828, 4.611], [9.127, 14.195, 9.092]], "Te": [[11.088, 1.809, 11.465], [6.851, 5.124, 2.256], [2.521, 5.419, 0.815], [0.358, 3.762, 6.688], [1.51, 9.461, 1.998], [9.165, 6.043, 9.009], [14.113, 5.869, 3.49], [6.086, 0.107, 0.013], [9.316, 6.609, 6.236], [3.607, 3.527, 9.087], [9.23, 13.442, 1.53], [10.22, 10.044, 9.914], [11.828, 9.026, 7.867], [3.68, 4.54, 4.714], [10.82, 8.457, 13.392], [13.194, 5.809, 6.933], [4.944, 8.484, 3.787], [7.18, 2.378, 10.59], [12.158, 12.886, 6.562], [2.128, 1.814, 2.501], [14.676, 13.442, 3.671], [8.673, 2.836, 4.166], [8.98, 5.766, 12.228], [8.347, 9.177, 5.858], [10.244, 0.127, 13.609], [11.408, 4.303, 12.548], [10.613, 2.429, 6.194], [5.123, 7.365, 7.758], [13.599, 10.009, 11.325], [13.503, 11.186, 0.473], [2.555, 1.853, 12.852], [0.205, 12.04, 7.537], [9.744, 13.836, 5.165], [7.136, 3.574, 6.966], [5.163, 5.112, 13.103], [10.874, 11.045, 14.326], [12.801, 2.173, 4.572], [6.488, 11.38, 8.735], [9.751, 1.833, 1.794], [2.961, 10.179, 10.112], [12.321, 4.814, 9.431]]}}, "structure_relaxed_by_dft": {"cubic_cell_side_angstrom": 14.85, "positions_angstrom": {"Sb": [[5.975, 5.959, 4.975], [3.118, 14.157, 4.099], [4.004, 2.93, 0.396], [3.464, 7.556, 10.948], [14.151, 0.05, 11.974], [6.326, 4.679, 9.293], [11.517, 5.612, 3.771], [5.976, 12.067, 0.965], [0.257, 3.847, 10.062], [0.018, 4.602, 1.441], [3.429, 13.895, 13.472], [2.429, 7.628, 3.719], [7.546, 8.667, 9.253], [11.994, 0.281, 2.794], [3.206, 13.623, 8.074], [14.645, 6.719, 12.392], [7.666, 14.317, 12.535], [6.464, 13.421, 5.912], [0.724, 10.859, 4.995], [9.458, 6.968, 0.691], [4.418, 2.054, 6.594], [0.634, 14.589, 1.121], [7.481, 3.364, 13.154], [1.298, 10.634, 12.668], [9.323, 12.012, 8.012], [2.661, 5.644, 7.446], [14.595, 9.431, 8.836], [5.584, 7.405, 1.071], [5.783, 10.993, 11.81], [13.604, 8.966, 2.161], [11.846, 0.106, 8.74], [9.624, 11.81, 3.738]], "Se": [[0.191, 1.234, 9.875], [1.42, 13.264, 11.618], [8.079, 11.775, 12.877], [5.432, 0.196, 8.205], [13.34, 1.139, 0.681], [7.03, 11.68, 3.901], [4.457, 10.695, 14.118], [1.286, 6.766, 9.765], [6.784, 8.277, 11.673], [11.621, 4.592, 1.341], [2.018, 0.54, 6.596], [4.137, 12.154, 6.004], [7.665, 8.843, 0.533], [0.428, 4.173, 12.625], [3.68, 12.435, 2.091], [4.977, 13.639, 11.407], [1.903, 8.704, 6.055], [10.514, 7.875, 2.926], [5.482, 0.478, 4.286], [2.031, 7.835, 13.244], [12.762, 13.26, 10.473], [13.77, 6.575, 0.09], [13.195, 9.901, 4.657], [9.354, 14.306, 9.252]], "Te": [[11.193, 1.771, 11.587], [6.654, 5.028, 2.245], [2.623, 5.376, 0.814], [0.065, 3.754, 6.748], [1.477, 9.704, 1.996], [9.156, 6.098, 9.156], [14.369, 6.267, 3.746], [6.16, 0.004, 0.092], [9.2, 6.571, 6.391], [3.615, 3.481, 9.104], [9.733, 13.662, 1.558], [10.216, 10.048, 9.962], [11.88, 9.115, 7.926], [3.516, 4.629, 4.778], [11.02, 8.333, 13.555], [13.351, 5.955, 7.272], [5.137, 8.602, 3.686], [7.317, 2.288, 10.601], [12.259, 13.088, 6.565], [2.103, 1.723, 2.553], [14.475, 13.675, 3.591], [8.983, 3.397, 4.058], [9.073, 5.592, 12.384], [8.46, 9.161, 6.122], [10.42, 14.849, 13.595], [11.445, 4.164, 12.919], [10.717, 2.626, 6.245], [5.003, 7.32, 7.871], [13.7, 10.002, 11.43], [13.551, 11.327, 0.312], [2.541, 1.714, 13.131], [0.085, 12.071, 7.663], [9.865, 14.186, 5.237], [7.106, 3.455, 6.872], [5.203, 4.926, 13.194], [10.928, 10.946, 14.416], [13.076, 2.383, 4.884], [6.641, 11.548, 8.824], [10.057, 2.488, 1.662], [2.918, 10.28, 10.296], [12.459, 4.986, 9.736]]}}, "structure_as_vasp_had_left_it": {"cubic_cell_side_angstrom": 14.824, "positions_angstrom": {"Sb": [[6.105, 5.913, 4.985], [3.093, 14.285, 4.186], [4.016, 3.021, 0.389], [3.448, 7.554, 10.855], [14.097, 0.129, 11.893], [6.33, 4.76, 9.351], [11.405, 5.397, 3.703], [5.884, 12.123, 1.057], [0.317, 3.868, 9.914], [14.703, 4.536, 1.248], [3.415, 13.918, 13.47], [2.417, 7.392, 3.734], [7.542, 8.651, 9.233], [12.101, 0.115, 2.839], [3.101, 13.701, 8.14], [14.571, 6.737, 12.264], [7.572, 14.316, 12.543], [6.387, 13.399, 6.019], [0.726, 10.709, 4.902], [9.442, 7.006, 0.683], [4.555, 2.084, 6.65], [0.799, 14.513, 1.145], [7.584, 3.462, 13.245], [1.308, 10.668, 12.644], [9.253, 11.996, 7.97], [2.682, 5.619, 7.385], [14.624, 9.487, 8.787], [5.544, 7.376, 1.074], [5.799, 10.913, 11.887], [13.556, 8.838, 2.096], [11.76, 0.111, 8.678], [9.401, 11.789, 3.646]], "Se": [[0.167, 1.25, 9.744], [1.396, 13.295, 11.589], [8.073, 11.777, 12.942], [5.429, 0.179, 8.303], [13.433, 1.047, 0.763], [6.828, 11.622, 3.985], [4.427, 10.675, 14.192], [1.287, 6.787, 9.602], [6.791, 8.225, 11.666], [11.408, 4.331, 1.34], [2.041, 0.697, 6.611], [4.014, 12.201, 6.1], [7.619, 8.859, 0.575], [0.46, 4.205, 12.499], [3.571, 12.504, 2.138], [4.992, 13.578, 11.42], [1.79, 8.413, 6.075], [10.534, 7.775, 2.937], [5.588, 0.541, 4.393], [1.979, 7.842, 13.142], [12.68, 13.278, 10.46], [13.572, 6.527, 14.745], [13.136, 9.853, 4.556], [9.263, 14.312, 9.204]], "Te": [[11.141, 1.819, 11.523], [6.766, 5.069, 2.229], [2.532, 5.415, 0.805], [0.281, 3.943, 6.673], [1.501, 9.523, 2.007], [9.218, 6.133, 9.125], [14.253, 6.149, 3.577], [6.045, 0.101, 0.107], [9.25, 6.601, 6.352], [3.655, 3.509, 9.168], [9.345, 13.689, 1.492], [10.244, 10.1, 9.927], [11.899, 9.124, 7.906], [3.638, 4.532, 4.758], [10.971, 8.499, 13.564], [13.334, 6.0, 7.141], [5.077, 8.497, 3.751], [7.249, 2.274, 10.763], [12.162, 13.046, 6.5], [2.106, 1.801, 2.579], [14.807, 13.594, 3.709], [8.915, 3.079, 4.137], [9.148, 5.669, 12.316], [8.455, 9.195, 6.061], [10.388, 0.11, 13.621], [11.545, 4.223, 12.787], [10.75, 2.525, 6.243], [5.125, 7.316, 7.915], [13.699, 10.04, 11.384], [13.695, 11.332, 0.31], [2.54, 1.769, 13.11], [0.099, 12.096, 7.55], [9.764, 14.123, 5.194], [7.203, 3.464, 6.997], [5.268, 4.999, 13.248], [11.019, 11.108, 14.446], [13.009, 2.263, 4.731], [6.596, 11.493, 8.884], [9.98, 1.993, 1.762], [2.963, 10.306, 10.256], [12.478, 4.989, 9.606]]}}, "notes_on_the_results": {"why_null": "Values of youngs_modulus_gpa, bulk_modulus_gpa and shear_modulus_gpa that aren't known to be sound are left out."}, "run_times": ["melt and quench on a learned NEP in LAMMPS, and an anneal on PET-MAD-S 1.6, 6 runs (97 to 103 atoms): 989 to 1,275 s each on 4 vCPUs (AMD EPYC).", "r²SCAN+rVV10 relaxation in our DFT code, 5 runs (97 to 103 atoms): 129 to 274 s each on 8 vCPUs (AMD EPYC).", "r²SCAN optical spectrum and HSE06 levels in our DFT code, 5 runs (97 to 103 atoms): 133 to 249 s each on 16 vCPUs (AMD EPYC, Intel Xeon)."]}